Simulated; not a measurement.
{"formula": "Ba6PtRu2O12Cl2", "space_group": "P-3m1", "property": "Mössbauer parameters", "of": {"nucleus": "99Ru"}, "method": {"name": "r²SCAN", "program": "dft", "known_error": "In our tests its isomer shifts missed 11 measured ones by 0.06 mm/s on average, of a range of 1.9."}, "notes": ["The parameters are for atoms at rest. Velocities are for the γ ray of 89.4 keV. The coupling is eQVzz, for the excited level's tabulated quadrupole moment Q of +231 mb (Stone, IAEA, INDC(NDS)-0833, 2021).", "The hyperfine field rests on the calculated magnetic order, leaves out its orbital and dipolar parts, which can be as large, and isn't given as a value. In our tests on two oxides, with parallel spins, it was 0.9 and 2.9 times the measured one.", "The isomer shift is against Ru metal, from the density at the nucleus by a straight line that is fitted to the measured shifts of 11 sites. Four of those are complex ions, which we calculated in salts of our own choice. We haven't compared this nucleus's calculated couplings with measured ones.", "Spin–orbit coupling is left out, which can move the gradients at and beside Pt. In our tests it moved some heavy elements' by next to nothing, and Bi's in Bi₂Se₃ by over half.", "The gradients are those of the magnetic state, whose order, uneven filling of the orbitals or slight distortion can give a site a gradient or an asymmetry that the structure's symmetry forbids.", "The gradient at Ru depends on how its open d shell is filled, which spin–orbit coupling, left out here, can change. In our tests on four salts of Fe with nearly degenerate d orbitals, the splittings were mostly 1.6 to 3 times too large.", "Where the asymmetry is near 1, the signs and Vzz's axis say little.", "The remaining notes are on the crystal's structure and ground state.", "The magnetic orders were compared without spin–orbit coupling, which is strong on Ru, and can change which is lowest.", "r²SCAN can choose the wrong magnetic order, or give one to a crystal that really has none."], "caution": "The crystal's structure or ground state is in some doubt; see the notes after the results.", "values": {"sites": {"Ru": {"isomer_shift_mm_per_s": 0.05, "quadrupole_coupling_mm_per_s": 0.01, "Vzz_1e21_V_per_m2": 0.105, "asymmetry": 0.99, "contact_hyperfine_field_T": null}}}, "structure": {"cell": {"a": 5.825, "c": 15.143}, "sites": [["Ba", "2d", "1/3", "2/3", 0.081], ["Ba", "2d", "1/3", "2/3", 0.3644], ["Ba", "2d", "1/3", "2/3", 0.7863], ["Pt", "1a", 0, 0, 0], ["Ru", "2c", 0, 0, 0.1816], ["O", "6i", 0.1517, 0.8483, 0.9133], ["O", "6i", 0.1609, 0.8391, 0.2424], ["Cl", "2d", "1/3", "2/3", 0.5775]], "relaxed_in": "r²SCAN", "starting_structure": "a measured one from the Crystallography Open Database"}, "ground_state": {"method": "r²SCAN", "program": "dft", "energy_above_hull_meV_per_atom": 1, "magnetic_order": "antiferromagnetic"}, "notes_on_the_results": {"notes": ["At Ru the asymmetry is so near 1 that the quadrupole coupling and Vzz have no sign.", "At Ru the calculation gives a contact hyperfine field of size 47.2 T.", "By Löwdin's projections, Ru's d orbitals hold 6.04 electrons, and dxy + dx²−y² − (dxz + dyz)/2 − dz² is +0.01, with z along the axis of Vzz. These counts move charge from anions to cations, so they compare only between sites with like neighbours, and to about 0.03 electron. A positive imbalance makes Vzz more positive, but uneven p orbitals, which aren't counted, often outweigh it.", "The remaining notes are on the crystal's structure and ground state.", "A non-collinear magnetic order, of which none was calculated, is likely to be lower.", "Without a U, the gap in r²SCAN of a compound with moments on an open d shell can be several times too narrow."]}, "run_times": {"this_property": ["r²SCAN single point with electric field gradients (46 atoms, 96 k-points, spin-polarised): 3.4 min on 16 vCPUs (AMD EPYC).", "r²SCAN single point (46 atoms, 96 k-points, spin-polarised): 3.8 min on 16 vCPUs (AMD EPYC).", "Together these used 1.9 vCPU-hours."]}}